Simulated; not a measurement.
{"formula": "Y2Ni4CuGa3", "space_group": "P-4m2", "property": "relaxed structure and formation energy", "method": {"name": "r²SCAN", "program": "dft", "known_error": "On alloys and other crystals with few anions or none in our tests, it missed measured formation enthalpies by 0.05 eV per atom and volumes by 1.5% on average. Its competing phases and elements may have used any of our builds. Put on one zero, their energies agreed within 0.13 meV per atom in nine of ten, but about one magnetic run in fifty ended in another state."}, "notes": ["A learned potential took the relaxation's first steps, and DFT finished it. No distortion of lower symmetry was looked for, except any that an order of spins or orbitals brings, so the crystal may be unstable against one.", "The hull is built from a list of measured and predicted phases of these elements, in the same method. Most of those were relaxed by a learned potential and then loosely by DFT, which in a few left the potential's cell as it was.", "In our tests the cohesive energies of 22 transition metals missed by 0.4 eV per atom on average, and a compound carries its elements' errors in proportion.", "The states at the Fermi level are averaged over about 0.1 eV.", "A label such as Ni1 counts that element's sites, in the structure's order.", "The formation energy is relative to hcp Y (ferromagnetic in r²SCAN, unlike the real metal; the moments lower that metal by about 40 meV per Y atom), ferromagnetic fcc Ni, fcc Cu and α-Ga.", "Our list of phases has no other structure of this formula, so none was compared."], "values": {"formation_energy_eV_per_atom": -0.5, "energy_above_hull_meV_per_atom": 43, "cohesive_energy_eV_per_atom": 4.43, "band_gap_eV": 0.0, "states_at_fermi_level_per_eV_per_atom": 0.59, "unenhanced_sommerfeld_coefficient_mJ_per_K2_per_mol_of_atoms": 1.38, "density_g_per_cm3": 7.27, "volume_Å3_per_atom": 15.64, "magnetic_order": "none", "dimensions_of_bonding": 3, "is_polar": false, "nearest_neighbours_Å": {"Ni–Ga": 2.38, "Ni–Cu": 2.42, "Y–Ni": 2.93}, "neighbours": {"Y": "8 Ni (4 at 2.93 and 4 at 3.33 Å), 6 Ga (4 at 3.04 and 2 at 3.18 Å) and 2 Cu at 3.18 Å", "Ni1 and Ni2": "4 Ga at 2.38 Å, 4 Ni at 2.73 Å and 4 Y at 3.33 Å [distorted cuboctahedron]", "Ni3": "3 Ga (1 at 2.39 and 2 at 2.42 Å), 2 Cu at 2.42 Å and 4 Y at 2.93 Å", "Cu": "4 Ni at 2.42 Å, 4 Ga at 2.73 Å and 4 Y at 3.18 Å [distorted cuboctahedron]", "Ga1": "4 Ni at 2.42 Å, 4 Cu at 2.73 Å and 4 Y at 3.18 Å [distorted cuboctahedron]", "Ga2": "5 Ni (4 at 2.38 and 1 at 2.39 Å) and 4 Y at 3.04 Å"}, "shortest_distances_of_other_pairs_Å": {"Y–Y": 3.87, "Cu–Cu": 3.87, "Ga–Ga": 3.87}, "lowest_mixture_of_other_formulas": [{"formula": "YNi3Ga2", "space_group": "P-62m", "share_of_atoms": 0.66, "formation_energy_eV_per_atom": -0.566, "structure_is_by_analogy": true}, {"formula": "YNiGa", "space_group": "Pnma", "share_of_atoms": 0.18, "formation_energy_eV_per_atom": -0.658, "structure_is_from": "the Materials Project"}, {"formula": "YCu5", "space_group": "P6/mmm", "share_of_atoms": 0.12, "formation_energy_eV_per_atom": -0.194, "structure_is_from": "the Materials Project"}, {"formula": "YNiGa2", "space_group": "Cmmm", "share_of_atoms": 0.04, "formation_energy_eV_per_atom": -0.708, "structure_is_by_analogy": true}], "energy_above_that_mixture_meV_per_atom": 43}, "structure": {"cell": {"a": 3.867, "c": 10.462}, "sites": [["Y", "2g", 0, 0.5, 0.2586], ["Ni", "1a", 0, 0, 0], ["Ni", "1b", 0.5, 0.5, 0], ["Ni", "2g", 0, 0.5, 0.6397], ["Cu", "1c", 0.5, 0.5, 0.5], ["Ga", "1d", 0, 0, 0.5], ["Ga", "2g", 0, 0.5, 0.868]], "relaxed_in": "r²SCAN", "before_relaxation": {"source": "a calculated one from the Alexandria database", "space_group": "P-4m2", "cell": {"a": 3.981, "c": 10.197}, "sites": [["Y", "2g", 0, 0.5, 0.254], ["Ni", "1a", 0, 0, 0], ["Ni", "1b", 0.5, 0.5, 0], ["Ni", "2g", 0, 0.5, 0.637], ["Cu", "1c", 0.5, 0.5, 0.5], ["Ga", "1d", 0, 0, 0.5], ["Ga", "2g", 0, 0.5, 0.8699]]}}, "notes_on_the_results": {"notes": ["The YNi₃Ga₂ in the mixture lies 14 meV per atom below a measured form, which is in space group P6/mmm (COD 1523637).", "The YNiGa₂ in the mixture lies 14 meV per atom below a measured form, which is in space group Cmcm (COD 1523101).", "No lower state came from starting with parallel or opposed spins."]}, "run_times": {"relaxation_and_ground_state": ["The learned potential PET-OMat, first guess at the structure, which DFT may not use (10 atoms): 7 s on 4 vCPUs (Intel Xeon).", "r²SCAN single point, 10 runs: from 14 s (10 atoms, 200 k-points, light settings) to 49 s (20 atoms, 98 k-points, spin-polarised, light settings) on 4 vCPUs (AMD EPYC), summing to 4.0 min.", "r²SCAN single point, 2 runs (20 atoms, spin-polarised, light settings): 26 s (100 k-points) and 46 s (128 k-points) on 16 vCPUs (AMD EPYC).", "r²SCAN relaxation (10 atoms, 256 k-points, 6 steps): 15 s on 16 vCPUs (AMD EPYC).", "r²SCAN single point with band energies (10 atoms, 294 k-points, bands at 149 k-points): 14 s on 16 vCPUs (AMD EPYC).", "Together these used 43 vCPU-minutes."]}}